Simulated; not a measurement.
{"formula": "Fr4TlBr5", "space_group": "I4", "property": "spin–orbit splittings at the band edges", "method": {"name": "r²SCAN with spin–orbit coupling", "program": "dft", "known_error": "In our tests on 11 semiconductors with no atom heavier than tellurium, r²SCAN's split-off energies were typically 5% under the measured ones (in Carrier and Wei, arXiv:cond-mat/0403409), while its gaps are usually too narrow, and its spin splittings have had only one test against measurement (Sakano et al., arXiv:1205.3005)."}, "notes": ["The bands, and so the gap, were made self-consistent with spin–orbit coupling, with no atom moved.", "Coordinates of k are in the reciprocal axes of the conventional cell.", "The remaining notes are on the crystal's structure and ground state.", "Nearly all the compounds of Fr from which the hull is built are copies of like elements' compounds, so a missing competing phase is likelier than usual.", "Without spin–orbit coupling, the gap in r²SCAN+rVV10 of a halide of Tl or Pb is typically about 10% too narrow.", "With spin–orbit coupling a gap in r²SCAN+rVV10 is usually too narrow, so it needn't be nearer the real one than the gap without."], "values": {"r²SCAN_gap_without_the_coupling_eV": 4.27, "r²SCAN_gap_with_the_coupling_eV": 3.91, "valence_top_at": "near k = (0.41, 0.45, 0.5)", "conduction_bottom_at": "near k = (0.15, 0.03, 0.5)", "valence_spin_splitting_meV": 1, "conduction_spin_splitting_meV": 1}, "structure": {"cell": {"a": 11.355, "c": 7.29}, "sites": [["Fr", "8c", 0.0933, 0.2993, 0], ["Tl", "2a", 0, 0, 0.5047], ["Br", "2a", 0, 0, 0.0769], ["Br", "8c", 0.095, 0.281, 0.5003]], "relaxed_in": "r²SCAN+rVV10", "starting_structure": "a guess, made by putting other elements into another crystal's structure, with its cell estimated from like compounds, by learned potentials and a fit to DFT's volumes"}, "ground_state": {"method": "r²SCAN+rVV10", "program": "dft", "energy_above_hull_meV_per_atom": 60, "magnetic_order": "none"}, "notes_on_the_results": {"notes": ["Without the coupling, neither edge is a threefold level that lies clear of the other bands, so no split-off energy is given.", "Spins at the valence edge: the band's two branches lie within 1 meV of each other. The edge is a valley away from the k-points at which time reversal makes them meet, so it has no linear coefficient.", "Spins at the conduction edge: the band's two branches lie 1.1 meV apart. The edge lies 0.194 Å⁻¹ from the zone-boundary point k = (0.5, 0, 0.5), where time reversal makes them meet, and 1.7 meV lower than the band there. That is more than the splitting, so the edge has been moved by something else, and no linear coefficient describes it."]}, "run_times": {"this_property": ["r²SCAN single point, 2 runs (10 atoms): 20 s (24 k-points) and 48 s (96 k-points) on 4 vCPUs (Intel Xeon).", "r²SCAN single point with band energies, 3 runs (10 atoms, 24 k-points): from 38 s (bands at 17 k-points) to 88 s (bands at 38 k-points) on 4 vCPUs (Intel Xeon), summing to 3.5 min.", "r²SCAN+SOC single point with band energies (10 atoms, 24 k-points, with a search for the band edges over many further k-points): 11 min on 16 vCPUs (Intel Xeon).", "Together these used 3.2 vCPU-hours."]}}